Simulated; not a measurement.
{"formula": "PtCuAu2", "space_group": "R3m", "property": "Mössbauer parameters", "of": {"nucleus": "197Au"}, "method": {"name": "r²SCAN", "program": "dft", "known_error": "Those of linear gold(I) were 11 to 38% too small, and those of square-planar gold(III) up to 1.9 mm/s off, most of all where the measured one is near zero."}, "notes": ["Spin–orbit coupling is left out, which can move the gradients at and beside Pt and Au. In our tests it moved some heavy elements' by next to nothing, and Bi's in Bi₂Se₃ by over half."], "values": {"sites": {"Au1": {"isomer_shift_mm_per_s": null, "quadrupole_splitting_mm_per_s": 0.65, "Vzz_1e21_V_per_m2": 6.13, "asymmetry": 0, "Vzz_axis": "along c"}, "Au2": {"isomer_shift_mm_per_s": null, "quadrupole_splitting_mm_per_s": 0.33, "Vzz_1e21_V_per_m2": 3.07, "asymmetry": 0, "Vzz_axis": "along c"}}}, "structure": {"cell": {"a": 2.813, "c": 27.293}, "sites": [["Pt", "3a", 0, 0, 0], ["Cu", "3a", 0, 0, 0.2587], ["Au", "3a", 0, 0, 0.5142], ["Au", "3a", 0, 0, 0.7554]], "relaxed_in": "r²SCAN", "starting_structure": "a calculated one from the Alexandria database"}, "ground_state": {"method": "r²SCAN", "program": "dft", "energy_above_hull_meV_per_atom": 51, "magnetic_order": "none"}, "notes_on_the_results": {"notes": ["The parameters are for atoms at rest. Velocities are for the γ ray of 77.3 keV. The splitting has the sign of eQVzz, for the ground level's tabulated quadrupole moment Q of +547 mb (Stone, IAEA, INDC(NDS)-0833, 2021). A site's number counts its element's sites in the structure's order.", "At Au1 the isomer shift comes out as +0.29 mm/s.", "At Au2 the isomer shift comes out as −0.54 mm/s.", "By Löwdin's projections in the DFT code, Au1's d orbitals hold 9.76 electrons, and dxy + dx²−y² − (dxz + dyz)/2 − dz² is −0.02, with z along the axis of Vzz; Au2's d orbitals hold 9.76 electrons, and dxy + dx²−y² − (dxz + dyz)/2 − dz² is −0.01, with z along the axis of Vzz. These counts move charge from anions to cations, so they compare only between sites with like neighbours, and to about 0.03 electron. A positive imbalance makes Vzz more positive, but uneven p orbitals, which aren't counted, often outweigh it.", "The isomer shift is against a source in Pt, from the density at the nucleus by a straight line that is fitted to the measured shifts of 12 sites. It misses those by nearly a fifth of their range, so the shift isn't given as a value."]}, "run_times": {"this_property": ["r²SCAN single point with electric field gradients (4 atoms, 16,000 k-points): 2.6 min on 4 vCPUs (Intel Xeon).", "r²SCAN single point with electric field gradients on a coarser k-mesh as a check (4 atoms, 6,912 k-points): 41 s on 4 vCPUs (Intel Xeon).", "r²SCAN single point (4 atoms, 3,456 k-points): 53 s on 4 vCPUs (Intel Xeon).", "Together these used 17 vCPU-minutes."]}}